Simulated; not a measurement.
{"formula": "OsBrCl6", "space_group": "C2/c", "property": "refractive index and optical absorption", "method": {"name": "r²SCAN+rVV10 by independent particles, moved to HSE06's gap, without excitons, local fields, phonons or spin–orbit coupling", "program": "dft", "known_error": "We have no test on magnets, and in our tests on 54 other crystals with direct gaps over 1.2 eV, it missed the refractive index measured below the gap by 3% on average."}, "notes": ["Spin–orbit coupling, which is left out, may change the gap and this spectrum.", "The onsets share the error of HSE06's gap. In our one test on a magnet of a 4d or 5d metal HSE06's gap was about 2 eV wider than the measured one, and in 44 magnetic insulators of 3d metals it missed by 0.7 eV on average.", "The remaining notes are on the crystal's structure and ground state.", "Without a U, the gap in r²SCAN+rVV10 of a compound with moments on an open d shell can be several times too narrow.", "The magnetic orders were compared without spin–orbit coupling, which is strong on Os, and can change which is lowest.", "r²SCAN+rVV10 can choose the wrong magnetic order, or give one to a crystal that really has none."], "caution": "Some of these results are doubtful; see the notes after them.", "structure": {"cell": {"a": 9.77, "b": 9.129, "c": 10.252, "beta": 100.31}, "sites": [["Os", "4c", 0.25, 0.25, 0], ["Br", "4e", 0, 0.5092, 0.25], ["Cl", "8f", 0.0354, 0.1869, 0.0407], ["Cl", "8f", 0.172, 0.4919, 0.9488], ["Cl", "8f", 0.1855, 0.1758, 0.7863]], "relaxed_in": "r²SCAN+rVV10", "starting_structure": "a calculated one from the Alexandria database"}, "values": {"refractive_index_at_long_wavelengths": 2.29, "electronic_permittivity": 5.23, "refractive_index_at_589_nm": 2.93, "refractive_index_at_589_nm_by_polarisation": {"along b": 2.44, "at 36° from c": 2.69, "at 46° from a": 3.55}, "birefringence_at_long_wavelengths": 0.617, "birefringence_at_589_nm": 1.118, "abbe_number": null, "onset_of_direct_absorption_at_1_per_μm_eV": 1.8, "onset_above_band_gap_eV": 0.04, "onset_of_direct_absorption_at_10_per_μm_eV": 2.14, "direct_absorption_at_589_nm_per_μm": 4.9, "efficiency_of_an_ideal_solar_cell_0.5_μm_thick_by_direct_absorption_percent": 24.2}, "ground_state": {"method": "r²SCAN+rVV10", "program": "dft", "energy_above_hull_meV_per_atom": 39, "magnetic_order": "antiferromagnetic"}, "notes_on_the_results": {"notes": ["Every transition is moved up by 0.97 eV, which makes the least direct gap 1.79 eV, as in HSE06. The band gap in HSE06 is 1.76 eV, and without phonons nothing is absorbed between the two.", "The transition across r²SCAN+rVV10's least direct gap is forbidden or nearly so: its Kane energy 2|p|²/m is under 0.01 eV. The first transition at that point whose mean Kane energy is 1 eV or more lies 1.62 eV higher.", "The polarisations' onsets lie close together: their spread, from where one reaches 1 per μm to where all do, is 0.02 eV.", "Up to 9 eV, the mean ε₂, smoothed by 0.1 eV, has 5 peaks, of which the lowest in energy and the most prominent are 3.8 at 2.5 eV, 7.3 at 3.3 eV, 5.2 at 4.8 eV and 3.6 at 8.0 eV.", "Light of 589 nm lies above the direct gap, so the index there is the real part of a complex one, which we haven't tested and which can change fast with the wavelength. The mean index doesn't rise from 656 nm to 486, where it is 2.46 and 2.37, so it has no Abbe number.", "Sunlight (AM1.5G) offers 20.7 mA/cm² above the band gap of 1.76 eV, of which a film 500 nm thick on a mirror, with no reflection at its front, absorbs 18.0. With only the radiative loss of a perfect absorber with that gap, a film's efficiency would be 24.2%. That is as uncertain as the absorption near the edge.", "The shift exceeds the gap that it corrects, so the strength of the absorption near the edge is uncertain. Where that absorption is strong, the index is uncertain too, even at long wavelengths. In a magnet one shift for all transitions is crude, and those within an ion's own shell, which colour many such crystals, are missing. Local fields would lower the index and the absorption most for light polarised perpendicular to its chains. If p, d or f levels of Os form a band edge, spin–orbit coupling mixes them, which can brighten a weak or forbidden transition, though not one that parity forbids."]}, "run_times": {"this_property": ["HSE06 single point with band energies (32 atoms, 8 k-points, bands at 4 k-points, spin-polarised): 93 s on 32 vCPUs (Intel Xeon).", "r²SCAN+rVV10 single point with independent-particle optics (32 atoms, 48 k-points, 12-point k-mesh for the optics, 309 bands, k·p interpolation between the k-points, spin-polarised): 6.6 min on 16 vCPUs (Intel Xeon).", "r²SCAN+rVV10 single point with independent-particle optics (32 atoms, 48 k-points, 1 k-point for the optics, 69 empty bands, spin-polarised): 2.2 min on 16 vCPUs (Intel Xeon).", "Together these used 3.2 vCPU-hours."]}}